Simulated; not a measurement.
{"formula": "TiPd2Zn2In", "space_group": "P-3m1", "property": "electric field gradients and quadrupole couplings", "method": {"name": "r²SCAN", "program": "our DFT code", "known_error": "In our tests on 74 crystals, none a known magnet or with a U, 83 quadrupole couplings lay typically 10% from the measured ones, but small ones can be far off, and in four salts with nearly degenerate d orbitals Fe's Mössbauer splittings were mostly 1.6 to 3 times too large."}, "notes": ["The gradients are for atoms at rest. Vzz is the tensor's principal value of largest size. A coupling is the size of eQVzz/h, for the isotope's tabulated quadrupole moment Q (Stone, IAEA, INDC(NDS)-0833, 2021).", "Spin–orbit coupling is left out, which can move the gradients at and beside In. In our tests it moved some heavy elements' by next to nothing, and Bi's in Bi₂Se₃ by over half.", "The gradient at Pd is what is left of large parts that cancel. In our repeats of gradients over 0.3 × 10²¹ V/m² that passed our other checks, our DFT code's and VASP's sizes differed by over a quarter at 3 of 36 sites of Pd and 12 of 55 of Pt.", "The gradients are those of the magnetic state, whose order, uneven filling of the orbitals or slight distortion can give a site a gradient or an asymmetry that the structure's symmetry forbids. Where it makes a site's atoms differ, the largest is given. An NQR line leaves out the hyperfine field of that order, which would split it."], "caution": "Some of these results are doubtful; see the notes after them.", "values": {"sites": {"Ti": {"Vzz_1e21_V_per_m2": -3.47, "asymmetry": 0.03, "isotope": "49Ti", "quadrupole_coupling_size_MHz": 20.7, "highest_NQR_line_MHz": 4.44}, "Pd": {"Vzz_1e21_V_per_m2": 4.84, "asymmetry": 0.02, "isotope": "105Pd", "quadrupole_coupling_size_MHz": 77.2, "highest_NQR_line_MHz": 23.2}, "Zn": {"Vzz_1e21_V_per_m2": 3.92, "asymmetry": 0.01, "isotope": "67Zn", "quadrupole_coupling_size_MHz": 11.6, "highest_NQR_line_MHz": 3.47}, "In": {"Vzz_1e21_V_per_m2": -15.8, "asymmetry": 0.0, "Vzz_axis": "along c (towards a neighbouring Ti)", "isotope": "115In", "quadrupole_coupling_size_MHz": 295, "highest_NQR_line_MHz": 49.2}}}, "structure": {"cell": {"a": 4.394, "c": 5.685}, "sites": [["Ti", "1a", 0, 0, 0], ["Pd", "2d", "1/3", "2/3", 0.2614], ["Zn", "2d", "1/3", "2/3", 0.7936], ["In", "1b", 0, 0, 0.5]], "relaxed_in": "r²SCAN", "starting_structure": "a calculated one from the Alexandria database"}, "ground_state": {"method": "r²SCAN", "program": "our DFT code", "energy_above_hull_meV_per_atom": 79, "magnetic_order": "antiferromagnetic", "kind_of_order_is_decided_in_this_method": false}, "notes_on_the_results": {"notes": ["By Löwdin's projections, In's p orbital along the axis of Vzz holds 1.11 electrons, and the two across it 0.90 each on average. These counts move charge from anions to cations, so they compare only between sites with like neighbours, and to about 0.03 electron. In our tests such counts followed large changes of a gradient, but not always those of about 10%.", "At Ti, Pd and Zn, a coarser mesh of k-points may change the gradient by up to a quarter, or by 0.04 × 10²¹ V/m² where it is small.", "The remaining notes are on the crystal's structure and ground state.", "The magnetic order is undecided, since the lowest states are too close to rank with confidence. Only some starts reach its moments, and DFT often gives such a metal moments that the real one lacks, so this one's may not be real."]}, "run_times": {"this_property": ["Our DFT code, r²SCAN single point with electric field gradients, 2 runs (12 atoms, spin-polarised): 48 s (480 k-points) and 99 s (960 k-points) on 16 vCPUs (AMD EPYC).", "Our DFT code, r²SCAN single point (12 atoms, 486 k-points, spin-polarised): 87 s on 16 vCPUs (AMD EPYC).", "Together these used 62 vCPU-minutes."]}}